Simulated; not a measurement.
{"formula": "BaCaTe2", "space_group": "P6_3/mmc", "property": "effective masses", "method": {"name": "r²SCAN+rVV10 without spin–orbit coupling or phonons, as the bare bands' conductivity masses, averaged over each edge's carriers at 300 K", "program": "The DFT code and BoltzTraP2 26.3.1", "known_error": "In our tests against HSE06 with spin–orbit coupling, r²SCAN's mean masses were 8% off for the electrons of 12 semiconductors and 13% off for the holes of nine, which were mostly too light."}, "notes": ["A carrier's mass is the harmonic mean over directions.", "The distance to the next band is the least at one k-point, among the states within 0.1 eV of the edge.", "Spin–orbit coupling on its heavy atoms can change the masses markedly.", "The remaining notes are on the crystal's structure and ground state.", "The gap in r²SCAN+rVV10 is typically 20 to 30% too narrow, by our tests.", "With spin–orbit coupling a gap in r²SCAN+rVV10 is usually too narrow, so it needn't be nearer the real one than the gap without."], "caution": "The crystal's structure or ground state is in some doubt; see the notes after the results.", "values": {"electron_mass_mₑ": 0.49, "electron_masses_by_direction_mₑ": {"in the ab plane": 0.57, "along c": 0.38}, "electron_density_of_states_mass_mₑ": 1.2, "effective_density_of_conduction_states_at_300_K_per_cm3": 3.2e+19, "conduction_bottom_at": "M", "distance_to_the_next_conduction_band_eV": 0.57, "hole_mass_mₑ": 0.42, "hole_masses_by_direction_mₑ": {"in the ab plane": 1.1, "along c": 0.18}, "hole_density_of_states_mass_mₑ": 0.59, "effective_density_of_valence_states_at_300_K_per_cm3": 1.1e+19, "valence_top_at": "Γ", "distance_to_the_next_valence_band_eV": 0.31}, "structure": {"cell": {"a": 4.653, "c": 15.819}, "sites": [["Ba", "2c", "1/3", "2/3", 0.25], ["Ca", "2a", 0, 0, 0], ["Te", "4f", "1/3", "2/3", 0.6113]], "relaxed_in": "r²SCAN+rVV10", "starting_structure": "a calculated one from the Alexandria database"}, "ground_state": {"method": "r²SCAN+rVV10", "program": "dft", "energy_above_hull_meV_per_atom": 52, "magnetic_order": "none"}, "notes_on_the_results": {"notes": ["The remaining notes are on the crystal's structure and ground state.", "Another structure of this formula, one from Alexandria in space group R-3m, lies 27 meV per atom below the crystal."]}, "run_times": {"this_property": ["r²SCAN+rVV10 single point with band energies (8 atoms, 50 k-points, bands at 24 k-points): 9 s on 4 vCPUs (AMD EPYC).", "r²SCAN+rVV10 single point with band energies, 5 runs (8 atoms, 50 k-points): from 7 s (bands at 117 k-points) to 13 s (bands at 320 k-points) on 16 vCPUs, summing to 50 s.", "BoltzTraP2, band interpolation and Boltzmann transport (8 atoms, 6 bands, 421 irreducible k-points): 21 s on 4 vCPUs (AMD EPYC).", "Together these used 15 vCPU-minutes."]}}